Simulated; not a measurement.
{"reaction": "Nb(NtBu)(NEt2)3 → Nb(NtBu)(NHEt)(NEt2)2 + C2H4", "what": "Loss of an alkene from NEt2 in (tert-butylimido)tris(diethylamido)niobium (TBTDEN), in the gas", "ligands": {"NtBu": "tert-butylimido", "NEt2": "diethylamido", "NHEt": "ethylamido"}, "about": "Each species is calculated as one uncharged molecule in vacuum, in its lowest form found, whatever its form in a real solid, liquid or vapour. Molecules are chosen to fill series, and some have never been made.", "series": ["Loss of an alkene from X in Nb(NtBu)X3, in the gas"], "method": {"program": "The DFT code, in Gaussian basis sets, with all electrons and scalar relativity (X2C).", "structures": "Shapes, conformers and spins were searched with the learned potential OrbMol-v2. The lowest few of each spin were then relaxed in PBE0-D3(BJ), which also gave the harmonic vibrations. That used x2c-TZVPPall on C and H, and the energies' basis on other atoms.", "energies": "Single points on those structures, each with a search for lower electronic states, in x2c-TZVPPall (quadruple zeta from K on) with added diffuse functions, and with no counterpoise correction. Open shells are unrestricted, and so is a singlet where that lowers it. Each species has the spin that is lowest in ωB97M-V, which is the main method. ωB97M(2) is a double hybrid.", "thermal_terms": "An ideal gas at 1 bar, of rigid rotors with PBE0-D3(BJ)'s unscaled harmonic vibrations. The entropy of modes under about 100 cm⁻¹ is damped by Grimme's formula. Only one conformer counts, so entropies and free energies of floppy molecules are rough. All the methods share these terms, and the spin–orbit shift.", "charges_and_bond_orders": "Intrinsic charges and spin populations come from the DFT code's own form of intrinsic atomic orbitals, and bond orders are Wiberg–Mayer indices in similar orbitals.", "spin_orbit_coupling": "Its shift is that of self-consistent two-component PBE0, in a triple-zeta basis with spin–orbit core potentials on heavy atoms. A light degenerate radical has its first-order lowering instead, and a free F, Cl or Br atom has its hydride's shift plus that lowering (an atom's from the DFT code's built-in PBE atom)."}, "check_against_measurements": "This kind of step is unchecked, as the check had no such case. On 16 measured enthalpies of reductive elimination (of H2, CH4, SiH4 or a halogen, mostly from groups 13 and 14), ωB97M-V is off by a mean of 11 kJ/mol (3.7%), and passes the marks that were set beforehand.", "check_of_the_search": "Of 139 random reactions that were searched again, with 2.5 times the effort and other random starts, 0 of 263 species and 2 of 32 saddles came out over 4 kJ/mol lower. The largest fall in a barrier was 41 kJ/mol (13%). The reaction enthalpies moved by a mean of 0.1 kJ/mol (0.04%). That leaves out 1 whose repeat hadn't ended.", "products_less_reactants": {"enthalpy_at_298_K_kJ_per_mol": {"ωB97M-V": 79.3, "PBE0-D3(BJ)": 92.9, "r²SCAN-D4": 83.7, "ωB97M(2)": 83.5}, "agreement": "The 4 values agree on its sign. They span 14 kJ/mol, or 17% of ωB97M-V's.", "its_parts_kJ_per_mol": {"ωB97M-V electronic energy": 91.0, "spin–orbit shift": 0.0, "PBE0-D3(BJ) zero-point energy": -15.3, "heating to 298 K": 3.6}, "PBE0-D3(BJ)_entropy_at_298_K_J_per_mol_K": 174, "ωB97M-V_Gibbs_energy_at_1_bar_kJ_per_mol": {"298 K": 27, "500 K": -9, "700 K": -45}, "D3(BJ)_dispersion's_part_of_PBE0's_value_kJ_per_mol": 19.9}, "barrier": {"path": "One step, in the reactant's spin, in which a hydrogen moves from the alkyl group's second carbon to the ligand's donor atom, whose bond to that group breaks. No other mechanism was searched, and one may be faster.", "search": "It's the lowest found in 48 tries with the learned potential OrbMol-v2, refined in PBE0-D3(BJ). Only the potential's own saddle, which lies close by, was followed downhill to both sides.", "check_against_measurements": "This kind of step is unchecked, as the check had no such case. A check on 9 measured activation energies (of β-hydride elimination from alkyls of B, Al and Ga, and of the decay of SiH4, Si2H6 and GeH4) missed its marks, as only 5 gave a saddle in PBE0. With ωB97M-V added for such saddles, 9 of the same cases give one, and ωB97M-V is off by a mean of 10 kJ/mol (6.3%), and most on Si2H6, whose saddle lies under its products. Its changes between like molecules are 83% off, and too few are clear for a verdict.", "from_the_separate_reactants_to_the_saddle_without_tunnelling": {"enthalpy_at_298_K_kJ_per_mol": {"ωB97M-V": 268.6, "PBE0-D3(BJ)": 263.0, "r²SCAN-D4": 258.0, "ωB97M(2)": 268.5}, "agreement": "The 4 values agree on its sign. They span 11 kJ/mol, or 4% of ωB97M-V's.", "its_parts_kJ_per_mol": {"ωB97M-V electronic energy": 283.8, "spin–orbit shift": 0.0, "PBE0-D3(BJ) zero-point energy": -14.3, "heating to 298 K": -1.0}, "PBE0-D3(BJ)_entropy_at_298_K_J_per_mol_K": -6, "ωB97M-V_Gibbs_energy_at_1_bar_kJ_per_mol": {"298 K": 270, "500 K": 270, "700 K": 270}, "D3(BJ)_dispersion's_part_of_PBE0's_value_kJ_per_mol": -3.8}, "saddle_in_PBE0-D3(BJ)": {"imaginary_wavenumber_cm⁻¹": 997, "breaking": [{"bond": "C–H", "length_Å": 1.707, "order": 0.3}, {"bond": "N–C", "length_Å": 1.534, "order": 0.89}], "forming": [{"bond": "N–H", "length_Å": 1.153, "order": 0.56}], "moving_hydrogen's_intrinsic_charge_e": 0.27, "centre's_intrinsic_charge_e": 1.33, "atoms_Å": "Nb 0.000 0.000 0.000; C -2.662 -2.445 -1.635; C -1.891 -1.266 -2.225; C -1.004 -1.752 -3.371; C -2.871 -0.213 -2.739; N -1.061 -0.682 -1.209; H -1.973 -3.198 -1.249; H -3.306 -2.114 -0.819; H -3.287 -2.912 -2.399; H -0.320 -2.526 -3.021; H -0.416 -0.926 -3.773; H -1.613 -2.169 -4.176; H -3.474 0.178 -1.918; H -3.539 -0.645 -3.486; H -2.332 0.617 -3.200; C -3.089 -0.969 2.014; C -1.739 -1.664 1.926; N -0.636 -0.738 1.731; C -0.162 -0.127 2.963; C 0.682 -1.057 3.820; H -3.293 -0.432 1.085; H -3.117 -0.248 2.833; H -3.890 -1.694 2.179; H -1.751 -2.373 1.098; H -1.570 -2.254 2.834; H -1.009 0.253 3.549; H 0.435 0.760 2.719; H 1.557 -1.400 3.266; H 0.117 -1.935 4.134; H 1.023 -0.543 4.721; C -2.145 3.438 -0.005; C -1.114 2.764 -0.897; N -0.157 1.957 -0.168; C 0.759 2.688 0.697; C 1.666 3.663 -0.034; H -2.685 2.692 0.583; H -1.687 4.148 0.686; H -2.868 3.988 -0.611; H -1.621 2.109 -1.603; H -0.591 3.521 -1.492; H 0.212 3.205 1.496; H 1.412 1.962 1.204; H 1.097 4.460 -0.515; H 2.258 3.136 -0.783; H 2.354 4.129 0.674; C 3.872 0.692 0.097; C 2.956 -0.346 0.672; N 1.987 -0.581 -0.494; C 2.270 -1.816 -1.234; C 1.750 -3.063 -0.552; H 2.611 0.263 -0.971; H 4.902 0.359 -0.023; H 3.850 1.650 0.618; H 3.406 -1.307 0.937; H 2.376 -0.029 1.550; H 1.820 -1.717 -2.223; H 3.356 -1.878 -1.377; H 2.164 -3.174 0.451; H 0.661 -3.033 -0.463; H 2.020 -3.952 -1.127"}}, "rates": {"method": "Transition-state theory for this one path, with no tunnelling or recrossing. It's capped where the step or its reverse would outrun the collisions of hard spheres 5 Å across. It's the forward rate alone, in the high-pressure limit, so a small molecule at a reactor's pressure can be far slower, and a surface far faster. The rates aren't checked against measurements, and an error of 10 kJ/mol changes one 8-fold at 300 °C. The methods share their entropies, whose error can be tenfold too, and isn't in the spread.", "200 °C": {"log10_of_the_rate_per_s": {"ωB97M-V": -16.9, "PBE0-D3(BJ)": -16.3, "r²SCAN-D4": -15.7, "ωB97M(2)": -16.9}, "spread_across_methods_in_powers_of_ten": 1.2, "in_ωB97M-V": {"set_by": "the saddle", "ΔH_kJ_per_mol": 269, "log10_of_the_prefactor_of_exp(−ΔH/RT)_per_s": 12.8}}, "300 °C": {"log10_of_the_rate_per_s": {"ωB97M-V": -11.6, "PBE0-D3(BJ)": -11.1, "r²SCAN-D4": -10.6, "ωB97M(2)": -11.6}, "spread_across_methods_in_powers_of_ten": 1.0, "in_ωB97M-V": {"set_by": "the saddle", "ΔH_kJ_per_mol": 269, "log10_of_the_prefactor_of_exp(−ΔH/RT)_per_s": 12.9}}, "400 °C": {"log10_of_the_rate_per_s": {"ωB97M-V": -7.8, "PBE0-D3(BJ)": -7.4, "r²SCAN-D4": -7.0, "ωB97M(2)": -7.8}, "spread_across_methods_in_powers_of_ten": 0.8, "in_ωB97M-V": {"set_by": "the saddle", "ΔH_kJ_per_mol": 268, "log10_of_the_prefactor_of_exp(−ΔH/RT)_per_s": 13.0}}}, "species": [{"species": "Nb(NtBu)(NEt2)3", "name": "(tert-butylimido)tris(diethylamido)niobium (TBTDEN)", "formula": "C16H39N4Nb", "spin": "singlet", "starts_relaxed": {"by the learned potential": 84, "by DFT, until clearly higher": 2}, "in_PBE0-D3(BJ)": {"bonds_to_the_centre": [{"ligand": "NtBu", "count": 1, "distances_Å": {"Nb–N": 1.756}, "bond_order": 2.06, "relaxed_force_constant_N_per_m": 684, "ligand's_intrinsic_charge_e": -0.38}, {"ligand": "NEt2", "count": 2, "distances_Å": {"Nb–N": 2.01}, "bond_order": 0.89, "relaxed_force_constant_N_per_m": 281, "ligand's_intrinsic_charge_e": -0.34}, {"ligand": "NEt2", "count": 1, "distances_Å": {"Nb–N": 1.999}, "bond_order": 0.92, "relaxed_force_constant_N_per_m": 300, "ligand's_intrinsic_charge_e": -0.31}], "angles_degrees": {"N–Nb–N": [107, 109, 111, 112]}, "centre's_charge_e": {"intrinsic": 1.34, "Bader": 2.4}, "dipole_moment_D": 1.06, "highest_filled_level_eV": -5.56, "orbital_gap_eV": 5.3, "zero_point_energy_kJ_per_mol": 1424.1, "entropy_at_298_K_J_per_mol_K": 792, "strongest_harmonic_infrared_bands_[cm⁻¹,km/mol]": [[1042, 164], [1317, 358], [3047, 241], [3122, 174], [3131, 310]], "atoms_Å": "Nb 0.000 0.000 0.000; C -3.038 -0.442 -2.545; C -1.797 -1.298 -2.291; C -2.213 -2.700 -1.848; C -0.970 -1.385 -3.575; N -1.001 -0.699 -1.261; H -3.644 -0.365 -1.641; H -2.750 0.565 -2.849; H -3.653 -0.880 -3.335; H -2.800 -2.650 -0.929; H -1.331 -3.312 -1.654; H -2.815 -3.189 -2.618; H -0.642 -0.390 -3.880; H -1.559 -1.821 -4.385; H -0.085 -2.003 -3.419; C -3.060 -0.617 1.594; C -1.850 -1.315 2.183; N -0.602 -0.693 1.788; C 0.426 -0.762 2.806; C 0.957 -2.163 3.068; H -3.014 -0.627 0.505; H -3.099 0.424 1.920; H -3.983 -1.114 1.903; H -1.874 -2.378 1.906; H -1.924 -1.285 3.279; H 0.044 -0.331 3.745; H 1.271 -0.124 2.514; H 1.378 -2.579 2.151; H 0.161 -2.827 3.409; H 1.736 -2.149 3.833; C -2.407 3.020 -0.733; C -0.962 2.733 -1.111; N -0.234 1.984 -0.106; C 0.141 2.742 1.072; C 1.229 3.780 0.836; H -2.945 2.084 -0.570; H -2.478 3.615 0.179; H -2.911 3.574 -1.529; H -0.941 2.158 -2.038; H -0.447 3.678 -1.328; H -0.738 3.230 1.518; H 0.487 2.041 1.844; H 0.905 4.547 0.131; H 2.128 3.313 0.430; H 1.490 4.281 1.770; C 3.725 1.109 -0.741; C 2.913 0.281 0.243; N 1.888 -0.544 -0.366; C 2.371 -1.565 -1.273; C 3.242 -2.623 -0.612; H 3.062 1.724 -1.353; H 4.316 0.479 -1.406; H 4.417 1.766 -0.209; H 3.589 -0.327 0.861; H 2.430 0.971 0.948; H 1.499 -2.046 -1.715; H 2.927 -1.114 -2.107; H 4.164 -2.203 -0.206; H 2.704 -3.109 0.204; H 3.523 -3.387 -1.340"}}, {"species": "Nb(NtBu)(NHEt)(NEt2)2", "name": "(tert-butylimido)bis(diethylamido)(ethylamido)niobium", "formula": "C14H35N4Nb", "spin": "singlet", "starts_relaxed": {"by the learned potential": 80, "by DFT, until clearly higher": 2}, "in_PBE0-D3(BJ)": {"bonds_to_the_centre": [{"ligand": "NtBu", "count": 1, "distances_Å": {"Nb–N": 1.754}, "bond_order": 2.07, "relaxed_force_constant_N_per_m": 687, "ligand's_intrinsic_charge_e": -0.37}, {"ligand": "NHEt", "count": 1, "distances_Å": {"Nb–N": 2.006}, "bond_order": 0.92, "relaxed_force_constant_N_per_m": 291, "ligand's_intrinsic_charge_e": -0.35}, {"ligand": "NEt2", "count": 1, "distances_Å": {"Nb–N": 1.989}, "bond_order": 0.94, "relaxed_force_constant_N_per_m": 299, "ligand's_intrinsic_charge_e": -0.3}, {"ligand": "NEt2", "count": 1, "distances_Å": {"Nb–N": 2.0}, "bond_order": 0.91, "relaxed_force_constant_N_per_m": 301, "ligand's_intrinsic_charge_e": -0.33}], "angles_degrees": {"N–Nb–N": [107, 109, 111, 112]}, "centre's_charge_e": {"intrinsic": 1.35, "Bader": 2.41}, "dipole_moment_D": 1.2, "highest_filled_level_eV": -5.58, "orbital_gap_eV": 5.3, "zero_point_energy_kJ_per_mol": 1274.7, "entropy_at_298_K_J_per_mol_K": 747, "strongest_harmonic_infrared_bands_[cm⁻¹,km/mol]": [[1149, 132], [1321, 365], [3005, 218], [3117, 189], [3125, 150]], "atoms_Å": "Nb 0.000 0.000 0.000; C -2.912 -0.962 -2.561; C -2.012 -1.819 -1.670; C -2.867 -2.605 -0.677; C -1.200 -2.785 -2.532; N -1.111 -0.971 -0.948; H -2.309 -0.366 -3.249; H -3.512 -0.283 -1.955; H -3.588 -1.590 -3.146; H -2.233 -3.228 -0.043; H -3.427 -1.922 -0.037; H -3.575 -3.251 -1.200; H -0.589 -2.234 -3.248; H -0.538 -3.384 -1.904; H -1.859 -3.459 -3.085; C 0.345 -3.381 2.051; C -0.294 -2.042 2.378; N 0.367 -0.919 1.746; H 0.332 -3.549 0.972; H -0.185 -4.203 2.539; H 1.387 -3.407 2.381; H -1.336 -2.051 2.052; H -0.318 -1.903 3.467; H 1.262 -0.735 2.186; C 1.210 0.396 -3.536; C 1.975 -0.288 -2.414; N 1.649 0.207 -1.091; C 2.616 1.106 -0.497; C 2.736 2.465 -1.168; H 0.137 0.266 -3.382; H 1.473 -0.035 -4.505; H 1.417 1.467 -3.568; H 3.055 -0.180 -2.582; H 1.765 -1.361 -2.452; H 3.602 0.620 -0.460; H 2.346 1.266 0.559; H 3.439 3.103 -0.628; H 1.764 2.960 -1.196; H 3.097 2.366 -2.193; C -1.134 2.620 2.621; C -0.316 2.620 1.338; N -0.871 1.776 0.298; C -1.972 2.374 -0.429; C -1.515 3.281 -1.562; H -2.154 2.961 2.438; H -1.182 1.609 3.029; H -0.690 3.280 3.370; H 0.700 2.281 1.581; H -0.192 3.648 0.971; H -2.615 2.942 0.257; H -2.591 1.574 -0.839; H -0.881 4.091 -1.194; H -0.941 2.710 -2.293; H -2.370 3.734 -2.071"}}, {"species": "C2H4", "name": "ethylene", "formula": "C2H4", "smiles": "C=C", "spin": "singlet"}], "run_times": ["search over shapes, conformers and spins, with the learned potential OrbMol-v2, 3 runs (6 to 60 atoms): 14 to 2,487 s each on 4 vCPUs (AMD EPYC).", "PBE0-D3(BJ) relaxations and vibrations, in the DFT code, 2 runs (54 to 60 atoms): 1,321 to 1,360 s each on 32 vCPUs (AMD EPYC).", "single points in four functionals, with PBE0's charges and bond orders, in the DFT code, 3 runs (54 to 60 atoms): 507 to 716 s each on 32 vCPUs (AMD EPYC, Intel Xeon).", "PBE0-D3(BJ) relaxations and vibrations, in the DFT code (6 atoms): 10 s on 4 vCPUs (AMD EPYC).", "single points in four functionals, with PBE0's charges and bond orders, in the DFT code (6 atoms): 17 s on 4 vCPUs (AMD EPYC).", "PBE0 single points without and with spin–orbit coupling, in the DFT code, 3 runs (54 to 60 atoms): 62 to 82 s each on 16 vCPUs (AMD EPYC).", "PBE0 single points without and with spin–orbit coupling, in the DFT code (6 atoms): 3 s on 4 vCPUs (AMD EPYC).", "search for the saddle point, with the learned potential OrbMol-v2 (60 atoms): 4,132 s on 4 vCPUs (AMD EPYC).", "PBE0-D3(BJ) saddle search and vibrations, in the DFT code (60 atoms): 716 s on 32 vCPUs (AMD EPYC)."]}